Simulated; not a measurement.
{"formula": "GdDyCu2O2S2", "space_group": "P4mm", "property": "band gap", "method": {"name": "HSE06, without phonons or spin–orbit coupling", "program": "our DFT code", "known_error": "In our tests on 80 compounds of Cu or Ag, HSE06 missed the measured gap by 0.35 eV on average, and was usually too narrow."}, "notes": ["Whether the gap is direct is judged in the zone of the magnetic cell, which is twice as large as the crystal's primitive cell and folds its bands.", "Real 4f levels can lie within the gap, and absorb light below it.", "HSE06 with spin–orbit coupling isn't set up here for magnets.", "The remaining notes are on the crystal's structure and ground state.", "Dy is calculated as trivalent, with its 4f electrons held in the core, so their moment and levels are left out. Its PAW file is pslibrary's, regenerated with an added f projector that was set by agreement with VASP.", "r²SCAN can choose the wrong magnetic order, or give one to a crystal that really has none."], "structure": {"cell": {"a": 3.821, "c": 8.355}, "sites": [["Gd", "1a", 0, 0, 0], ["Dy", "1b", 0.5, 0.5, 0.2782], ["Cu", "2c", 0.5, 0, 0.6386], ["O", "2c", 0.5, 0, 0.1433], ["S", "1a", 0, 0, 0.4673], ["S", "1b", 0.5, 0.5, 0.8124]], "relaxed_in": "r²SCAN", "starting_structure": "a calculated one from the Open Quantum Materials Database"}, "values": {"band_gap_eV": 2.72, "gap_type": "direct", "least_direct_gap_eV": 2.72, "band_gap_with_spin_orbit_eV": null}, "ground_state": {"method": "r²SCAN", "program": "our DFT code", "energy_above_hull_meV_per_atom": 25, "band_gap_eV": 1.95, "magnetic_order_without_the_4f_moments_of_Dy": "antiferromagnetic"}, "run_times": {"this_property": ["Our DFT code, HSE06 single point (16 atoms, 32 k-points, spin-polarised): 1.9 min on 16 vCPUs (Intel Xeon)."]}}